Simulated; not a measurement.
{"formula": "Mn3Pt", "space_group": "P6_3/mmc", "property": "plasma frequency and Fermi velocity", "method": {"name": "r²SCAN", "program": "The DFT code and BoltzTraP2 26.3.1", "known_error": "In our tests on 28 metals, its plasma frequencies missed the measured ones by 13% in the median and were mostly too high, most of all in the magnets Fe and FeSn, at 1.7 and 2.6 times the measured."}, "notes": ["BoltzTraP2 interpolated the bands from 754 irreducible k-points. The sums over the Fermi surface are at 300 K, without spin–orbit coupling, averaged over magnetic domains. The plasma frequency is Drude's, unscreened. All electrons are taken to have one mean free path λ, which isn't calculated. Correlations that make electrons heavier are left out.", "These are the figures of the magnetic order that is given, and can change much with that order.", "The remaining notes are on the crystal's structure and ground state.", "r²SCAN can give a metal moments that are too large, or that the real one lacks, and can choose the wrong order.", "r²SCAN's large moments on Mn made several metals' volumes over 5% too large in our tests."], "caution": "The crystal's structure or ground state is in some doubt; see the notes after the results.", "structure": {"cell": {"a": 5.465, "c": 4.5}, "sites": [["Mn", "6h", 0.831, 0.662, 0.25], ["Pt", "2c", "1/3", "2/3", 0.25]], "relaxed_in": "r²SCAN", "starting_structure": "a calculated one from the Materials Project"}, "values": {"plasma_frequency_eV": 3.63, "rms_fermi_velocity_1e5_m_per_s": 3.86, "resistivity_times_mean_free_path_1e-16_ohm_m2": 16.1, "lowest_plasma_frequency_eV": 3.09, "highest_plasma_frequency_eV": 4.51, "resistivity_times_mean_free_path_along_best_axis_1e-16_ohm_m2": 11.3, "resistivity_times_mean_free_path_along_worst_axis_1e-16_ohm_m2": 20.6, "spin_polarisation_of_current_percent": 3}, "ground_state": {"method": "r²SCAN", "program": "dft", "energy_above_hull_meV_per_atom": 24, "magnetic_order": "ferrimagnetic"}, "notes_on_the_results": {"notes": ["The plasma frequency is 3.09 eV in the ab plane and 4.51 along c, with a root mean square of 3.63.", "The resistivity times λ is 20.6 × 10⁻¹⁶ Ω m² in the ab plane and 11.3 along c, with a harmonic mean of 16.1.", "The mean plasma frequency is 2.60 eV for the majority spin and 2.53 eV for the minority spin, which add in squares. In these sums the two spins have 0.20 and 0.29 states per eV and atom, with root-mean-square velocities of 4.36 and 3.48 × 10⁵ m/s. With one relaxation time, the current's spin polarisation is 3%, in favour of the majority spin.", "The remaining notes are on the crystal's structure and ground state.", "The crystal lies 24 meV per atom above another structure of this formula, one built by analogy with a form of Ni₃Pt, in space group I4/mmm.", "Another structure of this formula, one from the Materials Project in space group P-4m2, lies 12 meV per atom below the crystal.", "A non-collinear magnetic order, of which none was calculated, is likely to be lower.", "In its magnetic order, a distortion shifts atoms by up to 0.03 Å, which is averaged out in the structure that is given."]}, "run_times": {"this_property": ["r²SCAN single point with band energies, 6 runs (8 atoms, 768 k-points, spin-polarised): from 17 s (bands at 115 k-points) to 27 s (bands at 320 k-points) on 16 vCPUs (AMD EPYC), summing to 2.2 min.", "BoltzTraP2, band interpolation and Boltzmann transport, 3 runs (8 atoms, 15 bands): from 10 s (295 irreducible k-points) to 14 s (754 irreducible k-points) on 4 vCPUs (AMD EPYC), summing to 35 s.", "Together these used 38 vCPU-minutes."]}}